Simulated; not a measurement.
{"formula": "La2AmO5", "space_group": "C2/c", "property": "relaxed structure and formation energy", "method": {"name": "r²SCAN", "program": "dft", "known_error": "On compounds of Pa to Cm in our tests, with or without rVV10, it missed over 50 measured formation enthalpies by 0.07 to 0.08 eV per atom and 147 volumes by 2.2% on average."}, "notes": ["DFT took every step of the relaxation. No distortion of lower symmetry was looked for, except any that an order of spins or orbitals brings, so the crystal may be unstable against one.", "The values with spin–orbit coupling rest on a further run, with no atom moved and the spins started along c. All the others leave it out. With Pa to Cm we haven't tested the coupling's effect on the formation energy against measurement, and it can differ much between functionals and between programs.", "The hull is built from a list of measured and predicted phases of these elements, in the same method. Most of those were relaxed by a learned potential and then loosely by DFT, which in a few left the potential's cell as it was.", "In our tests the cohesive energies of Th to Cm missed by up to 1 eV per atom.", "The density takes Am's mass number as 243.", "A label such as O1 counts that element's sites, in the structure's order.", "Our list of phases has no other structure of this formula, so none was compared.", "Nearly all the compounds of Am from which the hull is built are copies of like elements' compounds, so a missing competing phase is likelier than usual.", "A partly filled 5f shell has several states in r²SCAN, and a calculation can end in one that is up to 0.1 eV per atom above the lowest, with another gap and another ranking of the magnetic orders. In our tests against measurement, r²SCAN bound trivalent americium too weakly, by about 0.8 eV for each Am atom, and tetravalent by 0.4. So it can make americium divalent where it really isn't.", "The moments on americium are the spins alone, without the orbital moment, which opposes the spin and is usually as large or larger. The real moments on americium, and their order, may be quite different, or they may vanish.", "Americium has no stable isotope, so this crystal is radioactive.", "With spin–orbit coupling a gap in r²SCAN is usually too narrow, so it needn't be nearer the real one than the gap without.", "r²SCAN can choose the wrong magnetic order, or give one to a crystal that really has none."], "structure": {"cell": {"a": 12.263, "b": 5.75, "c": 7.951, "beta": 110.34}, "sites": [["La", "8f", 0.1728, 0.4694, 0.3317], ["Am", "4a", 0, 0, 0], ["O", "4e", 0, 0.1858, 0.25], ["O", "8f", 0.137, 0.2394, 0.0265], ["O", "8f", 0.1598, 0.2533, 0.605]], "relaxed_in": "r²SCAN", "before_relaxation": {"source": "a guess, made by putting other elements into another crystal's structure, with its cell estimated from like compounds, by learned potentials and a fit to DFT's volumes", "space_group": "C2/c", "cell": {"a": 12.266, "b": 5.719, "c": 7.972, "beta": 110.13}, "sites": [["La", "8f", 0.1726, 0.4698, 0.3312], ["Am", "4a", 0, 0, 0], ["O", "4e", 0, 0.1986, 0.25], ["O", "8f", 0.1378, 0.2452, 0.0259], ["O", "8f", 0.1593, 0.2491, 0.6077]]}}, "values": {"formation_energy_eV_per_atom": -3.447, "energy_above_hull_meV_per_atom": 16, "cohesive_energy_eV_per_atom": 6.49, "band_gap_eV": 0.79, "gap_is_direct": true, "least_direct_gap_eV": 0.79, "density_g_per_cm3": 7.59, "volume_Å3_per_atom": 16.43, "magnetic_order": "ferromagnetic", "kind_of_order_is_decided_in_this_method": true, "net_moment_μB_per_formula_unit": 5.0, "formation_energy_with_spin_orbit_eV_per_atom": -3.496, "band_gap_with_spin_orbit_eV": 0.69, "dimensions_of_bonding": 3, "is_polar": false, "nearest_neighbours_Å": {"Am–O": 2.13, "La–O": 2.32}, "neighbours": {"La": "7 O at 2.32 to 2.70 Å", "Am": "6 O (2 at 2.13, 2 at 2.26 and 2 at 2.35 Å) [AmO₆ octahedron, uneven bonds, angles 76 to 104°]", "O1": "2 Am at 2.26 Å (123° apart) and 2 La at 2.57 Å", "O2": "1 Am at 2.13 Å and 3 La (1 at 2.42, 1 at 2.66 and 1 at 2.70 Å)", "O3": "3 La (1 at 2.32, 1 at 2.37 and 1 at 2.56 Å) and 1 Am at 2.35 Å"}, "shortest_distances_of_other_pairs_Å": {"La–La": 3.69, "La–Am": 3.77, "Am–Am": 3.98}, "lowest_mixture_of_other_formulas": [{"formula": "La2O3", "space_group": "P-3m1", "share_of_atoms": 0.375, "formation_energy_eV_per_atom": -3.683, "structure_is_from": "the Materials Project"}, {"formula": "La3AmO7", "space_group": "Cmcm", "share_of_atoms": 0.367, "formation_energy_eV_per_atom": -3.441, "structure_is_by_analogy": true}, {"formula": "Am11O20", "space_group": "P-1", "share_of_atoms": 0.258, "formation_energy_eV_per_atom": -3.176, "structure_is_by_analogy": true}], "energy_above_that_mixture_meV_per_atom": 16}, "notes_on_the_results": {"notes": ["Through its 7 O, La shares edges with 6 La and 3 Am, and corners with 1 La and 2 Am. Through its 6 O, Am shares edges with 6 La, and corners with 4 La and 2 Am (Am–O–Am 123°).", "The formation energy is relative to double hcp La, distorted double hcp Am (antiferromagnetic in r²SCAN, unlike the real metal) and O₂ molecules.", "The relaxed crystal is itself among the listed phases, one built by analogy with a form of La₂CeO₅.", "The band gap is direct, at a point near k = (0, 0.25, 0). Both edges of the gap belong to the majority spin. The valence bands are as high at the zone-boundary point k = (0.5, 0.5, 0), to within 0.01 eV. The conduction bands are as low at Γ, to within 0.01 eV. r²SCAN puts the filled 5f levels of americium too high and the empty ones too low, so the real gap may be much wider than r²SCAN's, as it was by 1.5 to 2 eV in our tests of three dioxides. Here k is in the reciprocal axes of the conventional cell."]}, "run_times": {"relaxation_and_ground_state": ["r²SCAN single point, 4 runs (16 atoms, spin-polarised): from 50 s (48 k-points, light settings) to 81 s (36 k-points) on 4 vCPUs (Intel Xeon), summing to 4.0 min.", "r²SCAN single point, 10 runs (spin-polarised): from 11 s (32 atoms, 24 k-points, light settings) to 2.5 min (32 atoms, 90 k-points) on 16 vCPUs, summing to 8.3 min.", "r²SCAN relaxation (16 atoms, 72 k-points, spin-polarised, 10 steps): 3.2 min on 16 vCPUs (Intel Xeon).", "r²SCAN single point with band energies, 3 runs (16 atoms, spin-polarised): from 22 s (48 k-points, bands at 19 k-points) to 2.0 min (180 k-points, bands at 156 k-points) on 16 vCPUs (Intel Xeon), summing to 3.4 min.", "r²SCAN+SOC single point with band energies, 2 runs (16 atoms, 48 k-points): 3.1 min (bands at 19 k-points) and 9.9 min (with a search for the band edges over many further k-points) on 16 vCPUs (Intel Xeon).", "Together these used 7.7 vCPU-hours."]}}